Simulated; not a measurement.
{"formula": "Nb2O5", "space_group": "I4/mmm", "property": "shifts of the vibrations at Γ with pressure", "method": {"name": "harmonic modes at Γ, from force constants by perturbation theory in r²SCAN, in cells with 2% less and more volume, with the shape and atoms relaxed", "program": "The DFT code, with our own scripts for the modes and their slopes", "known_error": "In our tests on 14 insulators without moments, half of 62 measured slopes, all under 10 cm⁻¹ per GPa, were met within 0.4, and nine in ten within 1.1."}, "notes": ["A Grüneisen parameter is −d ln ν/d ln V, and a slope is that times the frequency over the bulk modulus, both at zero pressure and 0 K.", "A line whose frequency is imaginary or zero is given no shift.", "Under 50 cm⁻¹ neither a Grüneisen parameter nor a slope counts as a value, since a small error in the forces can change them much.", "In our tests, two codes' Grüneisen parameters differed by up to 0.15 for lines above 170 cm⁻¹, and mostly by up to 0.4 for those from 90 to 150, and none under 90 was compared. For a line near 90 cm⁻¹ that pressure softens fast, they were −5.9 and −4.4.", "Polar modes are taken at their transverse frequencies.", "A negative frequency is an imaginary one.", "The remaining notes are on the crystal's structure and ground state.", "A real form can lie above another if it is made at high pressure or temperature. DFT can also misrank two forms, as r²SCAN puts rutile above anatase, and hcp Co above bcc.", "The gap in r²SCAN is typically 20 to 30% too narrow, by our tests."], "caution": "Some of these results are doubtful; see the notes after them.", "structure": {"cell": {"a": 20.457, "c": 3.802}, "sites": [["Nb", "8i", 0.1313, 0, 0], ["Nb", "8i", 0.4003, 0, 0], ["Nb", "16l", 0.1351, 0.2662, 0], ["O", "8h", 0.0698, 0.0698, 0], ["O", "8h", 0.2061, 0.2061, 0], ["O", "8j", 0.0665, 0.5, 0], ["O", "8j", 0.3554, 0.5, 0], ["O", "16l", 0.0693, 0.2099, 0], ["O", "16l", 0.0687, 0.3475, 0], ["O", "16l", 0.2104, 0.3513, 0]], "relaxed_in": "r²SCAN", "starting_structure": "a calculated one from the Materials Project"}, "values": {"highest_mode_slope_cm-1_per_GPa": null, "highest_mode_gruneisen_parameter": null, "least_gruneisen_parameter_of_modes_from_50_cm-1": null, "modes": [{"frequency_cm-1": -86, "symmetry": "A2u", "allowed_in": "infrared", "gruneisen_parameter": null, "slope_cm-1_per_GPa": null, "kinetic_energy_and_motion": "Nb 81%, O 19%; stretches Nb–O"}, {"frequency_cm-1": -81, "symmetry": "Eg", "allowed_in": "Raman", "gruneisen_parameter": null, "slope_cm-1_per_GPa": null, "kinetic_energy_and_motion": "Nb 95%"}, {"frequency_cm-1": -80, "symmetry": "B2u", "allowed_in": "neither Raman nor infrared", "gruneisen_parameter": null, "slope_cm-1_per_GPa": null, "kinetic_energy_and_motion": "Nb 98%"}, {"frequency_cm-1": 49, "symmetry": "A2g", "allowed_in": "neither Raman nor infrared", "gruneisen_parameter": null, "slope_cm-1_per_GPa": null, "kinetic_energy_and_motion": "Nb 85%, O 15%"}, {"frequency_cm-1": 56, "symmetry": "Eu", "allowed_in": "infrared", "gruneisen_parameter": null, "slope_cm-1_per_GPa": null, "kinetic_energy_and_motion": "Nb 76%, O 24%"}, {"frequency_cm-1": 56, "symmetry": "A2u", "allowed_in": "infrared", "gruneisen_parameter": null, "slope_cm-1_per_GPa": null, "kinetic_energy_and_motion": "Nb 67%, O 33%"}, {"frequency_cm-1": 59, "symmetry": "B1u", "allowed_in": "neither Raman nor infrared", "gruneisen_parameter": null, "slope_cm-1_per_GPa": null, "kinetic_energy_and_motion": "Nb 76%, O 24%"}, {"frequency_cm-1": 64, "symmetry": "A2g", "allowed_in": "neither Raman nor infrared", "gruneisen_parameter": null, "slope_cm-1_per_GPa": null, "kinetic_energy_and_motion": "Nb 76%, O 24%"}, {"frequency_cm-1": 67, "symmetry": "B1g", "allowed_in": "Raman", "gruneisen_parameter": null, "slope_cm-1_per_GPa": null, "kinetic_energy_and_motion": "Nb 75%, O 25%"}, {"frequency_cm-1": 67, "symmetry": "Eg", "allowed_in": "Raman", "gruneisen_parameter": null, "slope_cm-1_per_GPa": null, "kinetic_energy_and_motion": "Nb 76%, O 24%"}, {"frequency_cm-1": 81, "symmetry": "B2g", "allowed_in": "Raman", "gruneisen_parameter": null, "slope_cm-1_per_GPa": null, "kinetic_energy_and_motion": "O 95%"}, {"frequency_cm-1": 82, "symmetry": "B1g", "allowed_in": "Raman", "gruneisen_parameter": null, "slope_cm-1_per_GPa": null, "kinetic_energy_and_motion": "Nb 85%, O 15%"}, {"frequency_cm-1": 106, "symmetry": "A2g", "allowed_in": "neither Raman nor infrared", "gruneisen_parameter": null, "slope_cm-1_per_GPa": null, "kinetic_energy_and_motion": "O 57%, Nb 43%"}, {"frequency_cm-1": 109, "symmetry": "Eu", "allowed_in": "infrared", "gruneisen_parameter": null, "slope_cm-1_per_GPa": null, "kinetic_energy_and_motion": "O 83%, Nb 17%"}, {"frequency_cm-1": 116, "symmetry": "A2u", "allowed_in": "infrared", "gruneisen_parameter": null, "slope_cm-1_per_GPa": null, "kinetic_energy_and_motion": "O 64%, Nb 36%"}, {"frequency_cm-1": 119, "symmetry": "B2u", "allowed_in": "neither Raman nor infrared", "gruneisen_parameter": null, "slope_cm-1_per_GPa": null, "kinetic_energy_and_motion": "Nb 80%, O 20%"}, {"frequency_cm-1": 120, "symmetry": "Eg", "allowed_in": "Raman", "gruneisen_parameter": null, "slope_cm-1_per_GPa": null, "kinetic_energy_and_motion": "Nb 76%, O 24%"}, {"frequency_cm-1": 128, "symmetry": "A1u", "allowed_in": "neither Raman nor infrared", "gruneisen_parameter": null, "slope_cm-1_per_GPa": null, "kinetic_energy_and_motion": "Nb 91%"}, {"frequency_cm-1": 134, "symmetry": "Eg", "allowed_in": "Raman", "gruneisen_parameter": null, "slope_cm-1_per_GPa": null, "kinetic_energy_and_motion": "Nb 77%, O 23%"}, {"frequency_cm-1": 140, "symmetry": "Eu", "allowed_in": "infrared", "gruneisen_parameter": null, "slope_cm-1_per_GPa": null, "kinetic_energy_and_motion": "O 52%, Nb 48%"}, {"frequency_cm-1": 140, "symmetry": "B2g", "allowed_in": "Raman", "gruneisen_parameter": null, "slope_cm-1_per_GPa": null, "kinetic_energy_and_motion": "O 77%, Nb 23%"}, {"frequency_cm-1": 146, "symmetry": "A2g", "allowed_in": "neither Raman nor infrared", "gruneisen_parameter": null, "slope_cm-1_per_GPa": null, "kinetic_energy_and_motion": "Nb 52%, O 48%"}, {"frequency_cm-1": 150, "symmetry": "B2g", "allowed_in": "Raman", "gruneisen_parameter": null, "slope_cm-1_per_GPa": null, "kinetic_energy_and_motion": "Nb 63%, O 37%"}, {"frequency_cm-1": 158, "symmetry": "A1g", "allowed_in": "Raman", "gruneisen_parameter": null, "slope_cm-1_per_GPa": null, "kinetic_energy_and_motion": "O 80%, Nb 20%"}, {"frequency_cm-1": 162, "symmetry": "Eg", "allowed_in": "Raman", "gruneisen_parameter": null, "slope_cm-1_per_GPa": null, "kinetic_energy_and_motion": "O 66%, Nb 34%"}, {"frequency_cm-1": 165, "symmetry": "Eu", "allowed_in": "infrared", "gruneisen_parameter": null, "slope_cm-1_per_GPa": null, "kinetic_energy_and_motion": "Nb 64%, O 36%"}, {"frequency_cm-1": 169, "symmetry": "B2u", "allowed_in": "neither Raman nor infrared", "gruneisen_parameter": null, "slope_cm-1_per_GPa": null, "kinetic_energy_and_motion": "Nb 81%, O 19%"}, {"frequency_cm-1": 171, "symmetry": "Eu", "allowed_in": "infrared", "gruneisen_parameter": null, "slope_cm-1_per_GPa": null, "kinetic_energy_and_motion": "Nb 64%, O 36%"}, {"frequency_cm-1": 181, "symmetry": "B2g", "allowed_in": "Raman", "gruneisen_parameter": null, "slope_cm-1_per_GPa": null, "kinetic_energy_and_motion": "O 68%, Nb 32%"}, {"frequency_cm-1": 183, "symmetry": "A2g", "allowed_in": "neither Raman nor infrared", "gruneisen_parameter": null, "slope_cm-1_per_GPa": null, "kinetic_energy_and_motion": "O 57%, Nb 43%"}, {"frequency_cm-1": 183, "symmetry": "B1g", "allowed_in": "Raman", "gruneisen_parameter": null, "slope_cm-1_per_GPa": null, "kinetic_energy_and_motion": "Nb 71%, O 29%"}, {"frequency_cm-1": 186, "symmetry": "B1u", "allowed_in": "neither Raman nor infrared", "gruneisen_parameter": null, "slope_cm-1_per_GPa": null, "kinetic_energy_and_motion": "O 91%"}, {"frequency_cm-1": 188, "symmetry": "A1g", "allowed_in": "Raman", "gruneisen_parameter": null, "slope_cm-1_per_GPa": null, "kinetic_energy_and_motion": "Nb 71%, O 29%"}, {"frequency_cm-1": 198, "symmetry": "A2g", "allowed_in": "neither Raman nor infrared", "gruneisen_parameter": null, "slope_cm-1_per_GPa": null, "kinetic_energy_and_motion": "O 80%, Nb 20%"}, {"frequency_cm-1": 201, "symmetry": "Eu", "allowed_in": "infrared", "gruneisen_parameter": null, "slope_cm-1_per_GPa": null, "kinetic_energy_and_motion": "O 81%, Nb 19%"}, {"frequency_cm-1": 208, "symmetry": "A2u", "allowed_in": "infrared", "gruneisen_parameter": null, "slope_cm-1_per_GPa": null, "kinetic_energy_and_motion": "O 82%, Nb 18%"}, {"frequency_cm-1": 211, "symmetry": "B2u", "allowed_in": "neither Raman nor infrared", "gruneisen_parameter": null, "slope_cm-1_per_GPa": null, "kinetic_energy_and_motion": "O 80%, Nb 20%"}, {"frequency_cm-1": 212, "symmetry": "Eu", "allowed_in": "infrared", "gruneisen_parameter": null, "slope_cm-1_per_GPa": null, "kinetic_energy_and_motion": "O 55%, Nb 45%"}, {"frequency_cm-1": 213, "symmetry": "B1g", "allowed_in": "Raman", "gruneisen_parameter": null, "slope_cm-1_per_GPa": null, "kinetic_energy_and_motion": "Nb 76%, O 24%"}, {"frequency_cm-1": 217, "symmetry": "Eg", "allowed_in": "Raman", "gruneisen_parameter": null, "slope_cm-1_per_GPa": null, "kinetic_energy_and_motion": "O 99%"}, {"frequency_cm-1": 221, "symmetry": "B2g", "allowed_in": "Raman", "gruneisen_parameter": null, "slope_cm-1_per_GPa": null, "kinetic_energy_and_motion": "O 88%"}, {"frequency_cm-1": 224, "symmetry": "A2g", "allowed_in": "neither Raman nor infrared", "gruneisen_parameter": null, "slope_cm-1_per_GPa": null, "kinetic_energy_and_motion": "O 83%, Nb 17%"}, {"frequency_cm-1": 224, "symmetry": "A1g", "allowed_in": "Raman", "gruneisen_parameter": null, "slope_cm-1_per_GPa": null, "kinetic_energy_and_motion": "Nb 59%, O 41%"}, {"frequency_cm-1": 228, "symmetry": "Eu", "allowed_in": "infrared", "gruneisen_parameter": null, "slope_cm-1_per_GPa": null, "kinetic_energy_and_motion": "O 77%, Nb 23%"}, {"frequency_cm-1": 238, "symmetry": "Eg", "allowed_in": "Raman", "gruneisen_parameter": null, "slope_cm-1_per_GPa": null, "kinetic_energy_and_motion": "O 91%"}, {"frequency_cm-1": 242, "symmetry": "B1u", "allowed_in": "neither Raman nor infrared", "gruneisen_parameter": null, "slope_cm-1_per_GPa": null, "kinetic_energy_and_motion": "O 97%"}, {"frequency_cm-1": 245, "symmetry": "A1u", "allowed_in": "neither Raman nor infrared", "gruneisen_parameter": null, "slope_cm-1_per_GPa": null, "kinetic_energy_and_motion": "O 100%"}, {"frequency_cm-1": 246, "symmetry": "A2g", "allowed_in": "neither Raman nor infrared", "gruneisen_parameter": null, "slope_cm-1_per_GPa": null, "kinetic_energy_and_motion": "O 98%"}, {"frequency_cm-1": 253, "symmetry": "B1u", "allowed_in": "neither Raman nor infrared", "gruneisen_parameter": null, "slope_cm-1_per_GPa": null, "kinetic_energy_and_motion": "O 100%"}, {"frequency_cm-1": 258, "symmetry": "B1g", "allowed_in": "Raman", "gruneisen_parameter": null, "slope_cm-1_per_GPa": null, "kinetic_energy_and_motion": "O 99%"}, {"frequency_cm-1": 259, "symmetry": "Eu", "allowed_in": "infrared", "gruneisen_parameter": null, "slope_cm-1_per_GPa": null, "kinetic_energy_and_motion": "O 75%, Nb 25%"}, {"frequency_cm-1": 262, "symmetry": "Eu", "allowed_in": "infrared", "gruneisen_parameter": null, "slope_cm-1_per_GPa": null, "kinetic_energy_and_motion": "O 76%, Nb 24%"}, {"frequency_cm-1": 264, "symmetry": "A1u", "allowed_in": "neither Raman nor infrared", "gruneisen_parameter": null, "slope_cm-1_per_GPa": null, "kinetic_energy_and_motion": "O 93%"}, {"frequency_cm-1": 264, "symmetry": "Eg", "allowed_in": "Raman", "gruneisen_parameter": null, "slope_cm-1_per_GPa": null, "kinetic_energy_and_motion": "O 91%"}, {"frequency_cm-1": 265, "symmetry": "B2g", "allowed_in": "Raman", "gruneisen_parameter": null, "slope_cm-1_per_GPa": null, "kinetic_energy_and_motion": "O 64%, Nb 36%"}, {"frequency_cm-1": 265, "symmetry": "B1g", "allowed_in": "Raman", "gruneisen_parameter": null, "slope_cm-1_per_GPa": null, "kinetic_energy_and_motion": "O 89%"}, {"frequency_cm-1": 266, "symmetry": "A1g", "allowed_in": "Raman", "gruneisen_parameter": null, "slope_cm-1_per_GPa": null, "kinetic_energy_and_motion": "O 69%, Nb 31%"}, {"frequency_cm-1": 267, "symmetry": "A2u", "allowed_in": "infrared", "gruneisen_parameter": null, "slope_cm-1_per_GPa": null, "kinetic_energy_and_motion": "O 95%"}, {"frequency_cm-1": 269, "symmetry": "B2g", "allowed_in": "Raman", "gruneisen_parameter": null, "slope_cm-1_per_GPa": null, "kinetic_energy_and_motion": "O 68%, Nb 32%"}, {"frequency_cm-1": 272, "symmetry": "Eg", "allowed_in": "Raman", "gruneisen_parameter": null, "slope_cm-1_per_GPa": null, "kinetic_energy_and_motion": "O 97%"}, {"frequency_cm-1": 273, "symmetry": "Eu", "allowed_in": "infrared", "gruneisen_parameter": null, "slope_cm-1_per_GPa": null, "kinetic_energy_and_motion": "O 90%"}, {"frequency_cm-1": 273, "symmetry": "A1g", "allowed_in": "Raman", "gruneisen_parameter": null, "slope_cm-1_per_GPa": null, "kinetic_energy_and_motion": "O 62%, Nb 38%"}, {"frequency_cm-1": 276, "symmetry": "B1u", "allowed_in": "neither Raman nor infrared", "gruneisen_parameter": null, "slope_cm-1_per_GPa": null, "kinetic_energy_and_motion": "O 94%"}, {"frequency_cm-1": 276, "symmetry": "B2u", "allowed_in": "neither Raman nor infrared", "gruneisen_parameter": null, "slope_cm-1_per_GPa": null, "kinetic_energy_and_motion": "O 85%, Nb 15%"}, {"frequency_cm-1": 277, "symmetry": "A2u", "allowed_in": "infrared", "gruneisen_parameter": null, "slope_cm-1_per_GPa": null, "kinetic_energy_and_motion": "O 95%"}, {"frequency_cm-1": 280, "symmetry": "Eu", "allowed_in": "infrared", "gruneisen_parameter": null, "slope_cm-1_per_GPa": null, "kinetic_energy_and_motion": "O 79%, Nb 21%"}, {"frequency_cm-1": 281, "symmetry": "Eg", "allowed_in": "Raman", "gruneisen_parameter": null, "slope_cm-1_per_GPa": null, "kinetic_energy_and_motion": "O 94%"}, {"frequency_cm-1": 282, "symmetry": "A2g", "allowed_in": "neither Raman nor infrared", "gruneisen_parameter": null, "slope_cm-1_per_GPa": null, "kinetic_energy_and_motion": "O 92%"}, {"frequency_cm-1": 287, "symmetry": "B1g", "allowed_in": "Raman", "gruneisen_parameter": null, "slope_cm-1_per_GPa": null, "kinetic_energy_and_motion": "O 83%, Nb 17%"}, {"frequency_cm-1": 290, "symmetry": "Eu", "allowed_in": "infrared", "gruneisen_parameter": null, "slope_cm-1_per_GPa": null, "kinetic_energy_and_motion": "O 83%, Nb 17%"}, {"frequency_cm-1": 309, "symmetry": "A1g", "allowed_in": "Raman", "gruneisen_parameter": null, "slope_cm-1_per_GPa": null, "kinetic_energy_and_motion": "O 80%, Nb 20%"}, {"frequency_cm-1": 310, "symmetry": "Eu", "allowed_in": "infrared", "gruneisen_parameter": null, "slope_cm-1_per_GPa": null, "kinetic_energy_and_motion": "Nb 60%, O 40%"}, {"frequency_cm-1": 318, "symmetry": "B2g", "allowed_in": "Raman", "gruneisen_parameter": null, "slope_cm-1_per_GPa": null, "kinetic_energy_and_motion": "Nb 52%, O 48%"}, {"frequency_cm-1": 319, "symmetry": "Eu", "allowed_in": "infrared", "gruneisen_parameter": null, "slope_cm-1_per_GPa": null, "kinetic_energy_and_motion": "O 83%, Nb 17%"}, {"frequency_cm-1": 339, "symmetry": "A1g", "allowed_in": "Raman", "gruneisen_parameter": null, "slope_cm-1_per_GPa": null, "kinetic_energy_and_motion": "O 92%"}, {"frequency_cm-1": 340, "symmetry": "B1g", "allowed_in": "Raman", "gruneisen_parameter": null, "slope_cm-1_per_GPa": null, "kinetic_energy_and_motion": "O 96%"}, {"frequency_cm-1": 342, "symmetry": "Eu", "allowed_in": "infrared", "gruneisen_parameter": null, "slope_cm-1_per_GPa": null, "kinetic_energy_and_motion": "O 67%, Nb 33%"}, {"frequency_cm-1": 364, "symmetry": "A2g", "allowed_in": "neither Raman nor infrared", "gruneisen_parameter": null, "slope_cm-1_per_GPa": null, "kinetic_energy_and_motion": "O 81%, Nb 19%"}, {"frequency_cm-1": 366, "symmetry": "Eu", "allowed_in": "infrared", "gruneisen_parameter": null, "slope_cm-1_per_GPa": null, "kinetic_energy_and_motion": "O 73%, Nb 27%"}, {"frequency_cm-1": 370, "symmetry": "B2g", "allowed_in": "Raman", "gruneisen_parameter": null, "slope_cm-1_per_GPa": null, "kinetic_energy_and_motion": "O 67%, Nb 33%"}, {"frequency_cm-1": 374, "symmetry": "B1g", "allowed_in": "Raman", "gruneisen_parameter": null, "slope_cm-1_per_GPa": null, "kinetic_energy_and_motion": "O 83%, Nb 17%"}, {"frequency_cm-1": 376, "symmetry": "A1g", "allowed_in": "Raman", "gruneisen_parameter": null, "slope_cm-1_per_GPa": null, "kinetic_energy_and_motion": "O 92%"}, {"frequency_cm-1": 385, "symmetry": "Eu", "allowed_in": "infrared", "gruneisen_parameter": null, "slope_cm-1_per_GPa": null, "kinetic_energy_and_motion": "O 84%, Nb 16%"}, {"frequency_cm-1": 400, "symmetry": "B2g", "allowed_in": "Raman", "gruneisen_parameter": null, "slope_cm-1_per_GPa": null, "kinetic_energy_and_motion": "O 88%"}, {"frequency_cm-1": 424, "symmetry": "A1g", "allowed_in": "Raman", "gruneisen_parameter": null, "slope_cm-1_per_GPa": null, "kinetic_energy_and_motion": "O 54%, Nb 46%"}, {"frequency_cm-1": 431, "symmetry": "B2u", "allowed_in": "neither Raman nor infrared", "gruneisen_parameter": null, "slope_cm-1_per_GPa": null, "kinetic_energy_and_motion": "O 100%; stretches Nb–O"}, {"frequency_cm-1": 434, "symmetry": "Eu", "allowed_in": "infrared", "gruneisen_parameter": null, "slope_cm-1_per_GPa": null, "kinetic_energy_and_motion": "O 69%, Nb 31%"}, {"frequency_cm-1": 437, "symmetry": "B2g", "allowed_in": "Raman", "gruneisen_parameter": null, "slope_cm-1_per_GPa": null, "kinetic_energy_and_motion": "Nb 52%, O 48%"}, {"frequency_cm-1": 447, "symmetry": "Eg", "allowed_in": "Raman", "gruneisen_parameter": null, "slope_cm-1_per_GPa": null, "kinetic_energy_and_motion": "O 100%; stretches Nb–O"}, {"frequency_cm-1": 448, "symmetry": "A1g", "allowed_in": "Raman", "gruneisen_parameter": null, "slope_cm-1_per_GPa": null, "kinetic_energy_and_motion": "Nb 57%, O 43%"}, {"frequency_cm-1": 453, "symmetry": "Eu", "allowed_in": "infrared", "gruneisen_parameter": null, "slope_cm-1_per_GPa": null, "kinetic_energy_and_motion": "O 91%"}, {"frequency_cm-1": 459, "symmetry": "B1g", "allowed_in": "Raman", "gruneisen_parameter": null, "slope_cm-1_per_GPa": null, "kinetic_energy_and_motion": "O 84%, Nb 16%"}, {"frequency_cm-1": 461, "symmetry": "A2u", "allowed_in": "infrared", "gruneisen_parameter": null, "slope_cm-1_per_GPa": null, "kinetic_energy_and_motion": "O 100%; stretches Nb–O"}, {"frequency_cm-1": 464, "symmetry": "Eg", "allowed_in": "Raman", "gruneisen_parameter": null, "slope_cm-1_per_GPa": null, "kinetic_energy_and_motion": "O 94%; stretches Nb–O"}, {"frequency_cm-1": 469, "symmetry": "B2g", "allowed_in": "Raman", "gruneisen_parameter": null, "slope_cm-1_per_GPa": null, "kinetic_energy_and_motion": "O 83%, Nb 17%"}, {"frequency_cm-1": 470, "symmetry": "A1g", "allowed_in": "Raman", "gruneisen_parameter": null, "slope_cm-1_per_GPa": null, "kinetic_energy_and_motion": "O 87%"}, {"frequency_cm-1": 478, "symmetry": "Eu", "allowed_in": "infrared", "gruneisen_parameter": null, "slope_cm-1_per_GPa": null, "kinetic_energy_and_motion": "O 73%, Nb 27%"}, {"frequency_cm-1": 478, "symmetry": "B1u", "allowed_in": "neither Raman nor infrared", "gruneisen_parameter": null, "slope_cm-1_per_GPa": null, "kinetic_energy_and_motion": "O 95%; stretches Nb–O"}, {"frequency_cm-1": 478, "symmetry": "A2u", "allowed_in": "infrared", "gruneisen_parameter": null, "slope_cm-1_per_GPa": null, "kinetic_energy_and_motion": "O 94%; stretches Nb–O"}, {"frequency_cm-1": 500, "symmetry": "A2u", "allowed_in": "infrared", "gruneisen_parameter": null, "slope_cm-1_per_GPa": null, "kinetic_energy_and_motion": "O 87%; stretches Nb–O"}, {"frequency_cm-1": 515, "symmetry": "A1g", "allowed_in": "Raman", "gruneisen_parameter": null, "slope_cm-1_per_GPa": null, "kinetic_energy_and_motion": "O 92%"}, {"frequency_cm-1": 538, "symmetry": "A2g", "allowed_in": "neither Raman nor infrared", "gruneisen_parameter": null, "slope_cm-1_per_GPa": null, "kinetic_energy_and_motion": "O 98%; stretches Nb–O"}, {"frequency_cm-1": 581, "symmetry": "Eg", "allowed_in": "Raman", "gruneisen_parameter": null, "slope_cm-1_per_GPa": null, "kinetic_energy_and_motion": "O 94%; stretches Nb–O"}, {"frequency_cm-1": 597, "symmetry": "A1u", "allowed_in": "neither Raman nor infrared", "gruneisen_parameter": null, "slope_cm-1_per_GPa": null, "kinetic_energy_and_motion": "O 98%; stretches Nb–O"}, {"frequency_cm-1": 597, "symmetry": "B2u", "allowed_in": "neither Raman nor infrared", "gruneisen_parameter": null, "slope_cm-1_per_GPa": null, "kinetic_energy_and_motion": "O 98%; stretches Nb–O"}, {"frequency_cm-1": 606, "symmetry": "Eg", "allowed_in": "Raman", "gruneisen_parameter": null, "slope_cm-1_per_GPa": null, "kinetic_energy_and_motion": "O 98%; stretches Nb–O"}, {"frequency_cm-1": 660, "symmetry": "B2u", "allowed_in": "neither Raman nor infrared", "gruneisen_parameter": null, "slope_cm-1_per_GPa": null, "kinetic_energy_and_motion": "O 97%; stretches Nb–O"}, {"frequency_cm-1": 682, "symmetry": "A2g", "allowed_in": "neither Raman nor infrared", "gruneisen_parameter": null, "slope_cm-1_per_GPa": null, "kinetic_energy_and_motion": "O 88%; stretches Nb–O"}, {"frequency_cm-1": 688, "symmetry": "Eu", "allowed_in": "infrared", "gruneisen_parameter": null, "slope_cm-1_per_GPa": null, "kinetic_energy_and_motion": "O 89%; stretches Nb–O"}, {"frequency_cm-1": 694, "symmetry": "B1g", "allowed_in": "Raman", "gruneisen_parameter": null, "slope_cm-1_per_GPa": null, "kinetic_energy_and_motion": "O 89%; stretches Nb–O"}, {"frequency_cm-1": 779, "symmetry": "Eu", "allowed_in": "infrared", "gruneisen_parameter": null, "slope_cm-1_per_GPa": null, "kinetic_energy_and_motion": "O 95%; stretches Nb–O"}, {"frequency_cm-1": 798, "symmetry": "A2g", "allowed_in": "neither Raman nor infrared", "gruneisen_parameter": null, "slope_cm-1_per_GPa": null, "kinetic_energy_and_motion": "O 85%, Nb 15%; stretches Nb–O"}, {"frequency_cm-1": 812, "symmetry": "Eu", "allowed_in": "infrared", "gruneisen_parameter": null, "slope_cm-1_per_GPa": null, "kinetic_energy_and_motion": "O 83%, Nb 17%; stretches Nb–O"}, {"frequency_cm-1": 821, "symmetry": "B2g", "allowed_in": "Raman", "gruneisen_parameter": null, "slope_cm-1_per_GPa": null, "kinetic_energy_and_motion": "O 83%, Nb 17%; stretches Nb–O"}, {"frequency_cm-1": 827, "symmetry": "B1g", "allowed_in": "Raman", "gruneisen_parameter": null, "slope_cm-1_per_GPa": null, "kinetic_energy_and_motion": "O 96%; stretches Nb–O"}, {"frequency_cm-1": 925, "symmetry": "A2g", "allowed_in": "neither Raman nor infrared", "gruneisen_parameter": null, "slope_cm-1_per_GPa": null, "kinetic_energy_and_motion": "O 94%; stretches Nb–O"}, {"frequency_cm-1": 934, "symmetry": "Eu", "allowed_in": "infrared", "gruneisen_parameter": null, "slope_cm-1_per_GPa": null, "kinetic_energy_and_motion": "O 92%; stretches Nb–O"}, {"frequency_cm-1": 947, "symmetry": "B1g", "allowed_in": "Raman", "gruneisen_parameter": null, "slope_cm-1_per_GPa": null, "kinetic_energy_and_motion": "O 94%; stretches Nb–O"}, {"frequency_cm-1": 994, "symmetry": "Eu", "allowed_in": "infrared", "gruneisen_parameter": null, "slope_cm-1_per_GPa": null, "kinetic_energy_and_motion": "O 91%; stretches Nb–O"}, {"frequency_cm-1": 996, "symmetry": "A1g", "allowed_in": "Raman", "gruneisen_parameter": null, "slope_cm-1_per_GPa": null, "kinetic_energy_and_motion": "O 89%; stretches Nb–O"}, {"frequency_cm-1": 1001, "symmetry": "B2g", "allowed_in": "Raman", "gruneisen_parameter": null, "slope_cm-1_per_GPa": null, "kinetic_energy_and_motion": "O 87%; stretches Nb–O"}, {"frequency_cm-1": 1008, "symmetry": "B1g", "allowed_in": "Raman", "gruneisen_parameter": null, "slope_cm-1_per_GPa": null, "kinetic_energy_and_motion": "O 93%; stretches Nb–O"}, {"frequency_cm-1": 1015, "symmetry": "Eu", "allowed_in": "infrared", "gruneisen_parameter": null, "slope_cm-1_per_GPa": null, "kinetic_energy_and_motion": "O 92%; stretches Nb–O"}, {"frequency_cm-1": 1017, "symmetry": "A1g", "allowed_in": "Raman", "gruneisen_parameter": null, "slope_cm-1_per_GPa": null, "kinetic_energy_and_motion": "O 90%; stretches Nb–O"}], "bulk_modulus_GPa": 173, "percent_change_of_axes_for_1_percent_of_volume": {"a": 0.37, "c": 0.26}}, "ground_state": {"method": "r²SCAN", "program": "dft", "energy_above_hull_meV_per_atom": 16, "magnetic_order": "none"}, "notes_on_the_results": {"notes": ["An imaginary frequency means that in r²SCAN the crystal would distort along that vibration. Moving the atoms along the vibration at 86i cm⁻¹ would lower the space group to I4mm.", "No shift counts as a value, since the structure is unstable as calculated.", "Its harmonic spectrum, by frozen waves, has a mode of 85i cm⁻¹ at Γ, so the crystal may distort at 0 K, and all of this is for the undistorted structure.", "The remaining notes are on the crystal's structure and ground state.", "The crystal lies 16 meV per atom above another structure of this formula, a measured one (COD 1528678) in space group C2/c."]}, "run_times": {"this_property": ["r²SCAN relaxation in a fixed cell, 7 runs (56 atoms, 80 k-points): from 42 s (4 steps) to 96 s (6 steps) on 16 vCPUs (AMD EPYC), summing to 7.2 min.", "r²SCAN DFPT Γ-point phonons with their ground state, 3 runs (56 atoms, 20 k-points): 3.3 to 5.4 min each on 16 vCPUs (AMD EPYC), summing to 14 min.", "Together these used 5.6 vCPU-hours."]}}